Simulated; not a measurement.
{"formula": "Ba4NiRh2Zn", "space_group": "P-6m2", "property": "electric field gradients and quadrupole couplings", "method": {"name": "r²SCAN+rVV10", "program": "our DFT code", "known_error": "In our tests on 74 crystals, none a known magnet or with a U, 83 quadrupole couplings lay typically 10% from the measured ones, but small ones can be far off, and in four salts with nearly degenerate d orbitals Fe's Mössbauer splittings were mostly 1.6 to 3 times too large."}, "notes": ["The gradients are for atoms at rest. Vzz is the tensor's principal value of largest size. A coupling is the size of eQVzz/h, for the isotope's tabulated quadrupole moment Q (Stone, IAEA, INDC(NDS)-0833, 2021). A site's number counts its element's sites in the structure's order.", "The gradient at Ni is less sure than the known error says. In our repeats of gradients over 0.3 × 10²¹ V/m² that passed our other checks, our DFT code's and VASP's sizes differed by over a quarter at 17 of 48 sites of Ni and 12 of 44 of Ir, against 4% of all others.", "The gradients are those of the magnetic state, whose order, uneven filling of the orbitals or slight distortion can give a site a gradient or an asymmetry that the structure's symmetry forbids. Where it makes a site's atoms differ, the largest is given. An NQR line leaves out the hyperfine field of that order, which would split it."], "caution": "The crystal's structure or ground state is in some doubt; see the notes after the results.", "structure": {"cell": {"a": 4.343, "c": 16.906}, "sites": [["Ba", "2g", 0, 0, 0.3736], ["Ba", "2h", "1/3", "2/3", 0.1189], ["Ni", "1a", 0, 0, 0], ["Rh", "1e", "2/3", "1/3", 0], ["Rh", "1f", "2/3", "1/3", 0.5], ["Zn", "1d", "1/3", "2/3", 0.5]], "relaxed_in": "r²SCAN+rVV10", "starting_structure": "a calculated one from the Open Quantum Materials Database"}, "values": {"sites": {"Ba1": {"Vzz_1e21_V_per_m2": -5.57, "asymmetry": 0.0, "isotope": "137Ba", "quadrupole_coupling_size_MHz": 31.8, "highest_NQR_line_MHz": 15.9}, "Ba2": {"Vzz_1e21_V_per_m2": -3.64, "asymmetry": 0.0, "isotope": "137Ba", "quadrupole_coupling_size_MHz": 20.8, "highest_NQR_line_MHz": 10.4}, "Ni": {"Vzz_1e21_V_per_m2": -4.77, "asymmetry": 0.0, "isotope": "61Ni", "quadrupole_coupling_size_MHz": 18.7, "highest_NQR_line_MHz": 9.34}, "Rh1": {"Vzz_1e21_V_per_m2": -0.14, "asymmetry": 0.0}, "Rh2": {"Vzz_1e21_V_per_m2": 7.09, "asymmetry": 0.0}, "Zn": {"Vzz_1e21_V_per_m2": 8.27, "asymmetry": 0.0, "Vzz_axis": "along c", "isotope": "67Zn", "quadrupole_coupling_size_MHz": 24.4, "highest_NQR_line_MHz": 7.32}}}, "ground_state": {"method": "r²SCAN+rVV10", "program": "our DFT code", "energy_above_hull_meV_per_atom": 12, "magnetic_order": "antiferromagnetic"}, "notes_on_the_results": {"notes": ["At Ba1, Ba2, Ni, Rh1 and Rh2, a coarser mesh of k-points may change the gradient by up to a quarter, or by 0.04 × 10²¹ V/m² where it is small.", "The remaining notes are on the crystal's structure and ground state.", "DFT often gives a metal weak moments that the real one lacks, so this one's may not be real."]}, "run_times": {"this_property": ["Our DFT code, r²SCAN+rVV10 single point with electric field gradients, 2 runs (16 atoms, spin-polarised): 2.8 min (288 k-points) and 3.0 min (450 k-points) on 16 vCPUs (AMD EPYC)."]}}